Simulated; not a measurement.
{"material": "amorphous SiO₂/largely crystalline HfO₂ with an oxide layer of 75% Dy and 25% Tl", "family": "dipole layers between amorphous silica and largely crystalline hafnia", "design": {"dopant": "Tl", "codopant": "Dy", "share": 75}, "added_cations_1e14_per_cm2": {"Dy": 5.44, "Tl": 1.81}, "method": "Learned potentials made this structure. NEP89 quenched the two films, and PET-MAD relaxed them, and then, with every mass set to 25 u, melted the middle of the stack at 5000 K, held it at 3200 K for 4.5 ps, cooled it to 1400 K in 9 ps and then to 100 K, and relaxed it. r²SCAN in our DFT code at 500 eV (PAW, Γ point, dipole correction) then relaxed it for up to 12 steps, towards 0.12 eV/Å. Atoms tagged 0 stayed where the potentials put them, and those tagged 2 moved as one body. The undoped stacks' and crystalline oxides' values were calculated beforehand in our DFT code, with the same PAW files. A threshold shift is the vacuum step of a blank, which is the same stack with a layer of HfO₂, less this stack's. The learned potential is poor for open 4f shells, so it melted Y in place of Dy, and only the DFT relaxation tells the two apart. There Dy is trivalent, with its 4f electrons held in the core, so their levels are left out of the gap.", "check_against_measurements": "This method missed its check: for six elements, differences between mean shifts were 0.32 V off, where 0.25 was allowed and predicting no change gives 0.44. That supports a large change's direction, and not its size. The other quantities are unchecked. Measured with Dy alone, in other stacks: about −0.25 V from a 1 nm cap, of which an unknown share reached the interface (Van Elshocht et al., Journal of Vacuum Science and Technology B 27, 209, 2009). No measured shift was compared for Tl.", "limits": "There is no silicon channel, gate metal or fixed charge, and the layer was put at the interface by hand. The potentials have no explicit long-range electrostatics. PET-MAD's energies favour large dipoles more than r²SCAN's do, so it probably exaggerates differences between layers. The slab's free faces can set its gap. The melt's height is fixed by an assumed volume for each oxide, which the added thickness mostly repeats.", "note": "This is one small glass. Its step scatters from glass to glass by 0.6 to 1.2 V, depending on the layer, so only the mean of many is a prediction. A state's shares are as our DFT code divides it among the atoms, and another division would give other shares.", "caution": "Some of these results are doubtful; see the notes after them.", "zero_of_the_shifts": "The blank only adds HfO₂ to HfO₂, which should shift nothing, yet its vacuum step lies 0.26 ± 0.05 V from that of the stack with no layer, for an unknown cause. So the zero of these shifts is unsure by about that much, and those from the blank were mostly more negative than the measured ones.", "threshold_shift_of_all_cells_V": {"mean": -0.504, "standard_error": 0.078, "cells": 124, "mean_from_the_stack_with_no_layer": -0.222}, "r2SCAN": {"vacuum_step_hafnia_less_silica_eV": -1.292, "slab_gap_eV": 4.126, "highest_filled_state_shares": {"Si": 0.02, "O": 0.94, "Hf": 0.01, "Dy": 0.01, "Tl": 0.01}, "lowest_empty_state_shares": {"Si": 0.0, "O": 0.39, "Hf": 0.6, "Dy": 0.0, "Tl": 0.0}, "threshold_shift_V": -1.109, "largest_force_left_eV_per_angstrom": 0.606, "dopants": {"Dy": {"effective_coordination_number": 5.11, "oxygen_bond_angstrom": 2.244, "share_of_its_oxygens_on_Si": 0.67, "share_of_its_oxygens_on_Hf": 0.41}, "Tl": {"effective_coordination_number": 3.1, "oxygen_bond_angstrom": 2.675, "share_of_its_oxygens_on_Si": 0.88, "share_of_its_oxygens_on_Hf": 0.12}}, "Si_O_Si_bridges": 39, "oxygens_on_one_Si": 18, "O_O_bonds": 0}, "structure_from_the_learned_potentials": {"cell_angstrom": [10.5, 10.5, 29.0], "elements": "Si O O O O O Si Si Si O O Si O O O O Si O Si O O Si Si O O O Si O O Si O O Si Si O Si O Si O O Si Si Si O O O O O Si O O O O O O O O O Si O O O Si O Si O Si O O O Si O Hf Hf Hf O O O O O O O O O O O O Hf Hf Hf O O Hf Hf Hf O Hf Hf O Hf Hf O O O O O Hf O O O Hf Hf O Hf O O O Hf O Hf O O O O O O O O Hf O O O O O O Hf Hf Hf O Hf O O O O O Dy Dy O Dy O O O O Dy O O O Tl O Tl Dy Dy", "tags": "111000101110100101011000000101000111100011001001010100101011011010010101222211222112211111121122212121211122111121112212211112222212212122211122111111111111111111", "positions_angstrom": [[7.978, 7.428, 10.234], [8.743, 5.877, 9.887], [7.805, 8.636, 9.105], [1.648, 9.165, 5.605], [3.771, 7.743, 5.227], [7.476, 1.032, 5.868], [4.183, 7.512, 13.665], [8.667, 5.42, 8.281], [4.964, 3.297, 10.249], [9.347, 5.244, 13.435], [6.385, 3.736, 10.762], [5.131, 8.196, 6.014], [2.101, 3.454, 11.923], [7.151, 5.95, 8.161], [3.136, 3.356, 7.17], [8.819, 7.829, 11.506], [9.757, 3.975, 6.259], [9.018, 2.53, 11.371], [4.71, 3.02, 7.143], [4.832, 8.174, 12.329], [1.662, 4.322, 9.332], [0.182, 9.459, 6.221], [2.316, 7.725, 5.924], [6.136, 0.165, 7.89], [9.752, 8.157, 5.884], [8.655, 4.036, 7.448], [6.038, 0.501, 6.331], [6.43, 7.014, 10.617], [9.465, 2.635, 5.454], [2.354, 4.623, 10.779], [4.958, 1.707, 6.204], [1.26, 6.576, 5.504], [10.224, 6.617, 6.069], [5.194, 8.065, 10.788], [3.877, 2.879, 13.756], [3.211, 2.267, 12.407], [2.963, 8.543, 13.962], [5.891, 5.716, 7.173], [1.317, 1.88, 8.472], [0.708, 3.971, 6.976], [6.839, 10.015, 9.259], [9.968, 3.161, 15.816], [0.189, 0.71, 8.631], [9.818, 6.382, 7.64], [1.633, 5.865, 11.468], [0.458, 9.828, 7.797], [9.933, 0.17, 5.505], [5.61, 9.505, 10.202], [9.016, 1.282, 6.222], [4.262, 2.12, 11.156], [6.062, 6.858, 5.998], [10.323, 0.461, 10.164], [9.345, 1.273, 7.842], [4.539, 5.926, 8.064], [3.822, 7.625, 9.933], [2.402, 7.455, 7.534], [9.088, 0.117, 12.466], [9.585, 5.311, 5.331], [8.178, 5.088, 14.571], [2.641, 4.353, 18.972], [4.741, 8.423, 7.585], [6.796, 4.806, 13.755], [1.645, 8.215, 14.891], [5.104, 2.772, 8.687], [9.012, 0.953, 11.076], [5.697, 9.625, 5.508], [1.774, 3.389, 8.041], [10.442, 4.246, 16.924], [5.662, 4.224, 6.573], [3.939, 4.582, 10.426], [3.788, 7.325, 8.34], [7.694, 0.571, 10.131], [4.302, 4.365, 23.333], [7.802, 9.618, 23.351], [6.052, 1.701, 22.236], [7.802, 0.586, 21.959], [0.879, 2.078, 18.243], [7.341, 7.425, 17.872], [6.054, 8.323, 23.72], [4.303, 3.112, 21.748], [7.806, 8.367, 21.766], [7.623, 4.732, 18.094], [2.547, 1.978, 20.157], [6.05, 5.512, 23.766], [6.049, 0.266, 23.772], [4.358, 1.594, 18.234], [6.114, 1.922, 20.116], [4.264, 8.284, 19.682], [2.707, 5.952, 17.267], [5.946, 5.778, 18.33], [6.064, 7.089, 20.122], [4.302, 0.585, 21.951], [0.955, 8.229, 19.512], [0.864, 3.478, 19.631], [4.301, 9.619, 23.348], [0.802, 0.586, 21.952], [0.802, 4.366, 23.338], [7.8, 3.367, 19.594], [4.304, 8.365, 21.764], [6.23, 0.624, 18.318], [7.8, 4.365, 23.336], [0.93, 6.684, 18.254], [2.552, 0.269, 23.769], [2.79, 9.52, 19.254], [5.827, 9.62, 19.614], [2.586, 7.175, 20.216], [2.554, 6.955, 22.245], [9.548, 3.073, 23.711], [0.646, 9.505, 14.762], [8.48, 3.658, 15.339], [4.245, 3.08, 19.621], [9.597, 0.97, 18.197], [9.555, 8.325, 23.722], [7.636, 8.449, 19.642], [9.497, 1.951, 20.042], [5.279, 7.442, 14.884], [7.802, 5.84, 21.953], [9.551, 1.704, 22.24], [4.321, 7.128, 18.062], [9.553, 6.956, 22.246], [2.554, 5.514, 23.766], [6.118, 9.907, 16.748], [8.177, 10.077, 18.677], [0.706, 7.142, 14.082], [0.448, 9.965, 18.514], [2.553, 3.074, 23.704], [0.797, 3.113, 21.754], [9.553, 0.268, 23.773], [2.552, 1.702, 22.234], [7.801, 3.113, 21.751], [8.106, 6.336, 15.636], [9.552, 5.514, 23.766], [0.804, 5.838, 21.952], [2.2, 7.676, 16.29], [0.802, 8.364, 21.764], [6.782, 8.199, 15.942], [0.802, 9.62, 23.347], [6.053, 6.956, 22.244], [6.051, 3.071, 23.705], [2.386, 0.706, 18.231], [5.79, 4.4, 19.76], [9.651, 4.498, 19.628], [4.303, 5.838, 21.947], [2.552, 8.326, 23.718], [2.545, 0.562, 16.371], [8.092, 4.395, 11.705], [1.422, 1.043, 14.664], [4.779, 4.883, 17.003], [4.677, 4.591, 14.744], [9.822, 1.568, 16.24], [7.923, 9.086, 14.712], [2.524, 5.011, 15.594], [2.38, 0.96, 12.756], [9.389, 5.919, 17.749], [7.723, 2.021, 18.058], [3.669, 6.009, 13.426], [9.49, 7.568, 19.926], [1.536, 8.288, 11.24], [0.525, 3.109, 14.579], [7.241, 1.006, 14.103], [9.5, 8.64, 13.382], [1.299, 5.063, 13.65]]}, "structure_after_r2SCAN": {"cell_angstrom": [10.5, 10.5, 29.0], "elements": "Si O O O O O Si Si Si O O Si O O O O Si O Si O O Si Si O O O Si O O Si O O Si Si O Si O Si O O Si Si Si O O O O O Si O O O O O O O O O Si O O O Si O Si O Si O O O Si O Hf Hf Hf O O O O O O O O O O O O Hf Hf Hf O O Hf Hf Hf O Hf Hf O Hf Hf O O O O O Hf O O O Hf Hf O Hf O O O Hf O Hf O O O O O O O O Hf O O O O O O Hf Hf Hf O Hf O O O O O Dy Dy O Dy O O O O Dy O O O Tl O Tl Dy Dy", "tags": "111000101110100101011000000101000111100011001001010100101011011010010101222211222112211111121122212121211122111121112212211112222212212122211122111111111111111111", "positions_angstrom": [[7.946, 7.447, 10.198], [8.702, 5.86, 9.894], [7.743, 8.605, 9.025], [1.648, 9.165, 5.605], [3.771, 7.743, 5.227], [7.476, 1.032, 5.868], [3.943, 7.466, 13.536], [8.667, 5.42, 8.281], [4.87, 3.23, 10.245], [9.147, 5.367, 13.195], [6.283, 3.536, 10.862], [5.131, 8.196, 6.014], [2.05, 3.516, 11.892], [7.151, 5.95, 8.161], [3.136, 3.356, 7.17], [8.842, 7.958, 11.391], [9.757, 3.975, 6.259], [9.047, 2.501, 11.349], [4.71, 3.02, 7.143], [4.735, 8.202, 12.322], [1.654, 4.331, 9.308], [0.182, 9.459, 6.221], [2.316, 7.725, 5.924], [6.136, 0.165, 7.89], [9.752, 8.157, 5.884], [8.655, 4.036, 7.448], [6.038, 0.501, 6.331], [6.417, 7.04, 10.662], [9.465, 2.635, 5.454], [2.348, 4.665, 10.737], [4.958, 1.707, 6.204], [1.26, 6.576, 5.504], [10.224, 6.617, 6.069], [5.156, 8.082, 10.79], [3.975, 2.922, 13.58], [3.118, 2.282, 12.366], [2.707, 8.479, 13.829], [5.891, 5.716, 7.173], [1.317, 1.88, 8.472], [0.708, 3.971, 6.976], [6.832, 10.002, 9.252], [9.879, 3.384, 15.762], [0.189, 0.71, 8.631], [9.818, 6.382, 7.64], [1.574, 5.92, 11.325], [0.458, 9.828, 7.797], [9.933, 0.17, 5.505], [5.606, 9.515, 10.21], [9.016, 1.282, 6.222], [4.052, 2.052, 11.029], [6.062, 6.858, 5.998], [10.331, 0.441, 10.161], [9.345, 1.273, 7.842], [4.539, 5.926, 8.064], [3.82, 7.623, 9.929], [2.402, 7.455, 7.534], [9.212, 0.163, 12.532], [9.585, 5.311, 5.331], [8.035, 5.385, 14.375], [2.126, 4.498, 18.793], [4.741, 8.423, 7.585], [6.661, 4.831, 13.758], [1.358, 8.225, 14.748], [5.104, 2.772, 8.687], [9.039, 0.91, 11.1], [5.697, 9.625, 5.508], [1.774, 3.389, 8.041], [10.504, 4.245, 17.012], [5.662, 4.224, 6.573], [3.934, 4.581, 10.406], [3.788, 7.325, 8.34], [7.722, 0.496, 10.176], [3.761, 4.434, 22.942], [7.262, 9.686, 22.96], [5.511, 1.769, 21.845], [7.261, 0.654, 21.567], [0.324, 1.999, 18.033], [6.865, 7.41, 17.519], [5.513, 8.392, 23.329], [3.762, 3.18, 21.357], [7.265, 8.435, 21.374], [7.076, 4.739, 17.721], [2.086, 2.073, 19.752], [5.509, 5.581, 23.374], [5.508, 0.335, 23.381], [3.818, 1.644, 17.823], [5.561, 1.963, 19.715], [3.72, 8.349, 19.286], [2.183, 5.93, 17.091], [5.45, 5.782, 18.116], [5.549, 7.159, 19.754], [3.761, 0.653, 21.56], [0.41, 8.298, 19.128], [0.375, 3.555, 19.211], [3.761, 9.688, 22.957], [0.261, 0.654, 21.56], [0.261, 4.435, 22.947], [7.253, 3.368, 19.24], [3.764, 8.433, 21.373], [5.664, 0.674, 17.966], [7.26, 4.433, 22.945], [0.374, 6.731, 17.926], [2.011, 0.338, 23.378], [2.27, 9.554, 18.762], [5.307, 9.662, 19.254], [2.057, 7.259, 19.828], [2.013, 7.023, 21.854], [9.008, 3.142, 23.32], [0.292, 9.447, 14.625], [8.574, 4.364, 15.542], [3.745, 3.196, 19.179], [9.04, 0.985, 17.86], [9.014, 8.394, 23.33], [7.117, 8.492, 19.264], [8.858, 1.919, 19.675], [4.978, 7.315, 14.81], [7.262, 5.909, 21.562], [9.01, 1.772, 21.849], [3.829, 7.064, 17.754], [9.013, 7.025, 21.855], [2.013, 5.582, 23.375], [5.422, 9.988, 16.387], [7.603, 10.056, 18.166], [0.46, 7.133, 13.926], [-0.148, 9.953, 18.111], [2.013, 3.142, 23.312], [0.257, 3.181, 21.363], [9.012, 0.337, 23.382], [2.011, 1.771, 21.843], [7.261, 3.182, 21.36], [7.987, 6.838, 15.129], [9.011, 5.582, 23.375], [0.263, 5.906, 21.561], [1.841, 7.742, 16.18], [0.262, 8.432, 21.373], [6.372, 8.398, 15.722], [0.261, 9.688, 22.956], [5.512, 7.024, 21.853], [5.51, 3.14, 23.314], [1.886, 0.774, 17.781], [5.36, 4.457, 19.578], [9.081, 4.499, 19.281], [3.763, 5.907, 21.556], [2.011, 8.394, 23.327], [1.816, 0.797, 15.922], [8.016, 4.312, 11.604], [0.621, 1.048, 14.15], [4.225, 4.576, 17.081], [4.452, 4.626, 14.696], [9.351, 1.847, 15.974], [7.472, 9.416, 14.518], [2.285, 5.104, 15.343], [2.234, 1.033, 12.743], [8.921, 5.865, 17.471], [7.162, 2.041, 17.658], [3.504, 5.961, 13.215], [8.952, 7.598, 19.573], [1.284, 8.367, 11.053], [0.257, 3.286, 14.416], [6.894, 1.192, 13.973], [9.119, 8.508, 13.466], [1.13, 5.144, 13.441]]}, "notes_on_the_results": {"known_limit": "Where our DFT code holds a lanthanide's 4f shell in the core, it uses pslibrary's PAW files with an added f projector. That projector was set by agreement with VASP, so a repeat in VASP isn't wholly independent. "}, "run_times": ["melt and quench of 2 cells with the learned potential PET-MAD, 64 runs (162 atoms): 2,609 to 7,715 s each on 4 vCPUs (AMD EPYC, Intel Xeon).", "r²SCAN relaxation in our DFT code, 124 runs (162 atoms): 99 to 851 s each on 16 vCPUs (AMD EPYC, Intel Xeon).", "HSE06 single point in our DFT code, 4 runs (162 atoms): 441 to 795 s each on 16 vCPUs (AMD EPYC, Intel Xeon)."]}